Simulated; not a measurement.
{"formula": "Rb2BiPuTe4", "space_group": "P2/m", "property": "effective masses", "method": {"name": "r²SCAN+rVV10 without spin–orbit coupling or phonons, as the bare bands' conductivity masses, averaged over each edge's carriers at 300 K", "program": "The DFT code and BoltzTraP2 26.3.1", "known_error": "We have no test on magnets or on bands as narrow as its electrons', whose masses depend strongly on the functional, and whose real carriers often hop as small polarons."}, "notes": ["A carrier's mass is the harmonic mean over directions.", "The distance to the next band is the least at one k-point, among the states within 0.1 eV of the edge.", "The moments are held in their order, which a real crystal may have lost at 300 K. Another order, even of nearly the same energy, can halve or double a heavy mass.", "Values are capped at 50 mₑ. A heavier mass is only rough, and the interpolation's noise can make it far too light.", "In reality an actinide's 5f bands are much changed by spin–orbit coupling and by correlation, which are left out, so the figures for any edge that is made of them are only a rough guide.", "The remaining notes are on the crystal's structure and ground state.", "A partly filled 5f shell has several states in r²SCAN, and a calculation can end in one that is up to 0.1 eV per atom above the lowest, with another gap and another ranking of the magnetic orders.", "With moments on an open 5f shell, the gap in r²SCAN+rVV10 was typically one to two thirds of HSE06's in our tests, both without spin–orbit coupling, which may narrow them.", "r²SCAN+rVV10 can choose the wrong magnetic order, or give one to a crystal that really has none."], "caution": "Some of these results are doubtful; see the notes after them.", "structure": {"cell": {"a": 7.947, "b": 4.614, "c": 8.813, "beta": 107.62}, "sites": [["Rb", "1a", 0, 0, 0], ["Rb", "1e", 0.5, 0.5, 0], ["Bi", "1f", 0, 0.5, 0.5], ["Pu", "1g", 0.5, 0, 0.5], ["Te", "2m", 0.2353, 0, 0.7046], ["Te", "2n", 0.2662, 0.5, 0.2956]], "relaxed_in": "r²SCAN+rVV10", "starting_structure": "a calculated one from the Alexandria database"}, "values": {"electron_mass_mₑ": 8.9, "electron_masses_by_direction_mₑ": {"along b": 3.0, "at 2° from c": "over 50", "at 2° from the normal to the bc plane": "over 50"}, "electron_density_of_states_mass_mₑ": 7.9, "effective_density_of_conduction_states_at_300_K_per_cm3": 5.5e+20, "distance_to_the_next_conduction_band_of_its_spin_eV": 0.12, "hole_mass_mₑ": 0.66, "hole_masses_by_direction_mₑ": {"along b": 0.22, "along c": 28, "normal to the bc plane": "over 50"}, "hole_density_of_states_mass_mₑ": 2.3, "effective_density_of_valence_states_at_300_K_per_cm3": 8.5e+19, "distance_to_the_next_valence_band_of_its_spin_eV": 0.22}, "ground_state": {"method": "r²SCAN+rVV10", "program": "dft", "energy_above_hull_meV_per_atom": 2, "magnetic_order": "antiferromagnetic"}, "notes_on_the_results": {"notes": ["Electrons: 2.99 mₑ along b, 690 at 2° from c and 6100 at 2° from the normal to the bc plane, with a harmonic mean of 8.92. Their density-of-states mass, with all bands and valleys, is 7.86 mₑ. At the edge's own wavevector, the next band of its spin lies 0.15 eV higher. Among the states within 0.1 eV of the edge, that vertical distance falls to about 0.12 eV.", "Holes: 0.22 mₑ along b, 28.5 along c and 210 normal to the bc plane, with a harmonic mean of 0.66. Their density-of-states mass, with all bands and valleys, is 2.25 mₑ. At the edge's own wavevector, the next band of its spin lies 0.32 eV lower. Among the states within 0.1 eV of the edge, that vertical distance falls to about 0.22 eV.", "The gap of these bands, 0.60 eV, is well under HSE06's, 1.69, so a light band's mass is probably too light.", "The magnetic cell is twice as large as the crystal's primitive cell. That folds the bands, so the next band can be the same one, brought from another wavevector.", "The remaining notes are on the crystal's structure and ground state.", "The ground state's moments on plutonium are the spins alone, without the orbital moments that spin–orbit coupling brings. The real moments on plutonium, and their order, may be quite different, or they may vanish."]}, "run_times": {"this_property": ["r²SCAN+rVV10 single point with band energies, 6 runs (16 atoms, 64 k-points, spin-polarised): from 3.6 min (bands at 32 k-points) to 11 min (bands at 251 k-points) on 16 vCPUs (Intel Xeon), summing to 41 min.", "BoltzTraP2, band interpolation and Boltzmann transport (16 atoms, 10 bands, 727 irreducible k-points): 22 s on 4 vCPUs (AMD EPYC).", "Together these used 11 vCPU-hours."]}}